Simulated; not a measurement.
{"formula": "Sr3Cu2Cd2Sb4", "space_group": "P-3m1", "property": "Bader charges", "method": {"name": "r²SCAN+rVV10, with Bader's analysis of the density", "program": "our DFT code", "known_error": "In our tests on over 100 crystals, our DFT code's and VASP's mean charges of an element differed by 0.01 e in the median, and by about 0.3 e at most, in perchlorates, where our DFT code's match a calculation with all the electrons."}, "notes": ["Sites are numbered by element in the order of the structure's list, and are given only where an element's atoms differ by 0.05 e or more.", "A Bader charge is not an oxidation state: in a salt it's usually smaller, and in an alloy it also counts how the atoms share the space.", "Our own script averages the atoms' charges, and gives any maximum of the density on a bond between two like atoms of a non-metal or metalloid to those atoms.", "The values leave out spin–orbit coupling.", "The remaining notes are on the crystal's structure and ground state.", "With spin–orbit coupling a gap in r²SCAN+rVV10 is usually too narrow, so it needn't be nearer the real one than the gap without."], "caution": "The crystal's structure or ground state is in some doubt; see the notes after the results.", "values": {"mean_charges_e": {"Sr": 1.42, "Cu": -0.23, "Cd": 0.34, "Sb": -1.12}, "charges_of_unlike_sites_e": {"Sb1": -1.04, "Sb2": -1.2}, "mean_basin_volumes_Å3": {"Sr": 20.0, "Cu": 20.4, "Cd": 23.3, "Sb": 39.0}}, "structure": {"cell": {"a": 4.589, "c": 16.632}, "sites": [["Sr", "1a", 0, 0, 0], ["Sr", "2c", 0, 0, 0.2605], ["Cu", "2d", "1/3", "2/3", 0.1317], ["Cd", "2d", "1/3", "2/3", 0.5598], ["Sb", "2d", "1/3", "2/3", 0.3804], ["Sb", "2d", "1/3", "2/3", 0.8698]], "relaxed_in": "r²SCAN+rVV10", "starting_structure": "a calculated one from the Alexandria database"}, "ground_state": {"method": "r²SCAN+rVV10", "program": "our DFT code", "energy_above_hull_meV_per_atom": 12, "magnetic_order": "none"}, "notes_on_the_results": {"notes": ["The remaining notes are on the crystal's structure and ground state.", "In r²SCAN+rVV10, a gap as narrow as this crystal's is often half the real one, or less."]}, "run_times": {"this_property": ["Our DFT code, r²SCAN+rVV10 single point with Bader charges (11 atoms, 192 k-points): 36 s on 4 vCPUs (Intel Xeon)."]}}